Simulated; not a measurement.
{"formula": "HgCd2SeS2", "space_group": "Cmc2_1", "property": "surface energy and band edges", "of": {"face": "(1 1 0)", "termination": "HgCdSeS, with Cd2S2 at 2.08 Å beneath it as cut"}, "method": {"name": "r²SCAN+rVV10 on a slab, with HSE06 for the band edges that are marked so", "program": "dft", "known_error": "In our tests on ten faces, ionisation energies were on average 0.4 eV off in HSE06 and 0.8 in r²SCAN, and up to 1.1 and 1.7 too low (MgO), and seven faces' affinities 0.3 and 0.4 eV off on average, and up to 0.9 and 1.2; the surface energy is untested."}, "notes": ["The cut breaks 4.0 Cd–S (2.53 Å) and 4.0 Hg–Se (2.65 Å) bonds per nm², for the two new faces together.", "The slab is bare and stoichiometric. A learned potential (PET-OMat) chose its cut and starting positions, from which r²SCAN+rVV10 relaxed it, with its middle held. A reconstruction may have been missed.", "The values leave out spin–orbit coupling.", "The remaining notes are on the crystal's structure and ground state.", "Without spin–orbit coupling, a narrow gap in r²SCAN+rVV10 of a compound of Sb, Te, Hg or Tl can be too wide as well as too narrow."], "structure": {"cell": {"a": 12.623, "b": 7.278, "c": 6.87}, "sites": [["Hg", "4a", 0, 0.1774, 0], ["Cd", "8b", 0.1722, 0.3383, 0.4831], ["Se", "4a", 0, 0.1718, 0.6115], ["S", "8b", 0.1696, 0.3363, 0.114]], "relaxed_in": "r²SCAN+rVV10", "starting_structure": "a calculated one from the Alexandria database", "slab": {"atoms": 36, "thickness_A": 18.9, "surface_cell": {"a": 6.87, "b": 7.29, "gamma": 90.0}}}, "values": {"surface_energy_J_per_m2": 0.4, "ionisation_energy_eV": 5.97, "electron_affinity_eV": 5.16, "ionisation_energy_hse06_eV": 6.29, "electron_affinity_hse06_eV": 4.9, "gap_at_face_eV": 0.81, "tensile_surface_stress_averaged_over_directions_N_per_m": 0.3, "outer_atoms_move_out_from_slab_middle_A": {"Hg": -0.37, "Se": 0.2, "S": 0.09, "Cd": -0.57}}, "ground_state": {"method": "r²SCAN+rVV10", "program": "dft", "energy_above_hull_meV_per_atom": 29, "magnetic_order": "none"}, "run_times": {"this_property": ["The learned potential PET-OMat, first guess at the structure, which DFT may not use (12 atoms): 9 s on 4 vCPUs (AMD EPYC).", "The learned potential PET-OMat, screening and relaxations of candidate slabs, 3 runs (at most 128 atoms): from 46 s (1 face) to 7.8 min (12 faces) on 16 vCPUs, summing to 9.9 min.", "r²SCAN+rVV10 single point, 8 runs (cell with vacuum): from 27 s (36 atoms, 6 k-points) to 1.7 min (60 atoms, 15 k-points) on 16 vCPUs, summing to 6.5 min.", "r²SCAN+rVV10 single point, 5 runs: from 55 s (24 atoms, 9 k-points, cell with vacuum) to 76 s (12 atoms, 150 k-points) on 4 vCPUs (AMD EPYC), summing to 5.3 min.", "r²SCAN+rVV10 relaxation in a fixed cell, 6 runs (cell with vacuum): from 39 s (24 atoms, 16 k-points, 4 steps) to 2.8 min (60 atoms, 8 k-points, 6 steps) on 16 vCPUs (AMD EPYC), summing to 7.9 min.", "r²SCAN+rVV10 single point with band energies, 3 runs (cell with vacuum): from 77 s (36 atoms, 20 k-points, bands at 16 k-points) to 3.0 min (60 atoms, 15 k-points, bands at 14 k-points) on 16 vCPUs (AMD EPYC), summing to 5.6 min.", "r²SCAN+rVV10 single point with band energies, 2 runs (12 atoms, bands at 1 k-point): 22 s (60 k-points) and 35 s (64 k-points) on 4 vCPUs (AMD EPYC).", "HSE06 single point (12 atoms, 60 k-points): 36 s on 16 vCPUs (AMD EPYC).", "HSE06 single point, 3 runs (cell with vacuum): from 11 min (24 atoms, 9 k-points) to 19 min (36 atoms, 6 k-points) on 16 vCPUs (AMD EPYC), summing to 40 min.", "Together these used 19 vCPU-hours.", "These runs were for 3 cuts of its faces together."]}}